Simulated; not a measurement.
{"formula": "Ag4InGa2", "space_group": "Cmmm", "property": "electric field gradients and quadrupole couplings", "method": {"name": "r²SCAN", "program": "dft", "known_error": "In our tests on 74 crystals, 83 quadrupole couplings of various elements lay typically 10% from the measured ones, and within 25% four times in five, though small ones can be far off."}, "notes": ["The gradients are for atoms at rest. Vzz is the tensor's principal value of largest size. A coupling is the size of eQVzz/h, for the isotope's tabulated quadrupole moment Q (Stone, IAEA, INDC(NDS)-0833, 2021). A site's number counts its element's sites in the structure's order.", "Spin–orbit coupling is left out, which can move the gradients at and beside In. In our tests it moved some heavy elements' by next to nothing, and Bi's in Bi₂Se₃ by over half."], "caution": "Some of these results are doubtful; see the notes after them.", "structure": {"cell": {"a": 8.918, "b": 9.986, "c": 2.938}, "sites": [["Ag", "4e", 0.25, 0.25, 0], ["Ag", "4h", 0.283, 0, 0.5], ["In", "2a", 0, 0, 0], ["Ga", "4j", 0, 0.3163, 0.5]], "relaxed_in": "r²SCAN", "starting_structure": "a calculated one from the Alexandria database"}, "values": {"sites": {"Ag1": {"Vzz_1e21_V_per_m2": 4.35, "asymmetry": 0.49}, "Ag2": {"Vzz_1e21_V_per_m2": 2.16, "asymmetry": 0.64}, "In": {"Vzz_1e21_V_per_m2": 16.2, "asymmetry": 0.06, "isotope": "115In", "quadrupole_coupling_size_MHz": 302, "highest_NQR_line_MHz": 50.3}, "Ga": {"Vzz_1e21_V_per_m2": -7.51, "asymmetry": 0.42, "Vzz_axis": "along a", "isotope": "69Ga", "quadrupole_coupling_size_MHz": 31.0, "highest_NQR_line_MHz": 16.0}}}, "ground_state": {"method": "r²SCAN", "program": "dft", "energy_above_hull_meV_per_atom": 63, "magnetic_order": "none"}, "notes_on_the_results": {"notes": ["By Löwdin's projections, Ga's p orbital along the axis of Vzz holds 0.98 electrons, and the two across it 0.69 each on average. These counts move charge from anions to cations, so they compare only between sites with like neighbours, and to about 0.03 electron. In our tests such counts followed large changes of a gradient, but not always those of about 10%.", "At Ag1, Ag2 and In, a coarser mesh of k-points may change the gradient by up to a quarter, or by 0.04 × 10²¹ V/m² where it is small."]}, "run_times": {"this_property": ["r²SCAN single point with electric field gradients, 2 runs (7 atoms): 13 s (1,372 k-points) and 20 s (3,024 k-points) on 16 vCPUs (AMD EPYC).", "r²SCAN single point (7 atoms, 648 k-points): 26 s on 4 vCPUs (AMD EPYC).", "Together these used 11 vCPU-minutes."]}}